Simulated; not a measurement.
{"formula": "Sr8Co8O23", "space_group": "I4mm", "property": "a calculation that gave no result", "of": {"calculation": "a swap", "settings": {"elements": "metals"}}, "method": {"name": "a swap, for the crystal as relaxed in r²SCAN+U (U = 2.3 eV on Co)", "program": "dft"}, "notes": ["The remaining notes are on the crystal's structure and ground state.", "r²SCAN+U can choose the wrong magnetic order, or give one to a crystal that really has none.", "With a U, an order of the d orbitals can distort a crystal far more than it really does."], "caution": "The crystal's structure or ground state is in some doubt; see the notes after the results.", "structure": {"cell": {"a": 10.833, "c": 7.705}, "sites": [["Sr", "8d", 0.2513, 0, 0], ["Sr", "8d", 0.2586, 0, 0.4979], ["Co", "2a", 0, 0, 0.2478], ["Co", "2a", 0, 0, 0.7573], ["Co", "4b", 0, 0.5, 0.2484], ["Co", "8c", 0.2489, 0.2489, 0.2492], ["O", "2a", 0, 0, 0.9975], ["O", "4b", 0, 0.5, 0.4983], ["O", "8c", 0.1155, 0.1155, 0.7129], ["O", "8c", 0.1185, 0.1185, 0.2791], ["O", "8c", 0.2348, 0.2348, 0.9979], ["O", "16e", 0.1287, 0.3695, 0.7484]], "relaxed_in": "r²SCAN+U (U = 2.3 eV on Co)", "starting_structure": "a calculated one from the Materials Project"}, "ground_state": {"method": "r²SCAN+U", "program": "dft", "energy_above_hull_meV_per_atom": 62, "magnetic_order": "ferrimagnetic"}, "notes_on_the_results": {"notes": ["It was stopped before it finished.", "The remaining notes are on the crystal's structure and ground state.", "The crystal's structure is within 0.1 Å of space group I4/mmm.", "The crystal's relaxation began in space group I4/mmm with 39 atoms in the primitive cell, and didn't keep that symmetry.", "One compound that might be among its lowest competing phases, Sr₅Co₄O₁₂ (from the Materials Project, space group P-3c1, with 126 atoms in its primitive cell), went uncalculated, so the energy above the hull may be too low.", "The crystal comes out as a metal with its U, which suits insulators: a U favours moments, and an order of charges or orbitals that would open a gap can be missed."]}, "run_times": {"this_calculation": ["The learned potential PET-OMat, relaxations of a supercell with an antisite pair (78 atoms, 24 defect positions): 1.8 min on 16 vCPUs (AMD EPYC).", "r²SCAN+U relaxation in a fixed cell, with its SCF unconverged, 24 runs (78 atoms, 16 k-points, spin-polarised): from 8.8 min to 2.0 h (6 steps) on 16 vCPUs, summing to 16 h.", "r²SCAN+U relaxation in a fixed cell, 11 runs (78 atoms, 16 k-points, spin-polarised): from 20 min (7 steps) to 76 min (14 steps) on 16 vCPUs, summing to 9.0 h.", "r²SCAN+U relaxation in a fixed cell, 19 runs (78 atoms, 16 k-points, spin-polarised): from 69 min (7 steps) to 4.8 h (22 steps) on 32 vCPUs, summing to 60 h.", "r²SCAN+U single point, 9 runs (spin-polarised): from 86 s (39 atoms, 32 k-points) to 30 min (78 atoms, 16 k-points) on 16 vCPUs, summing to 2.1 h.", "r²SCAN+U single point, 11 runs (78 atoms, 16 k-points, spin-polarised): 12 to 35 min each on 32 vCPUs, summing to 3.8 h.", "r²SCAN+U relaxation in a fixed cell, unfinished, 4 runs (78 atoms, 16 k-points, spin-polarised): 5.0 h each on 32 vCPUs (AMD EPYC), summing to 20 h.", "r²SCAN+U single point, with its SCF unconverged, 11 runs (78 atoms, 16 k-points, spin-polarised): 9.2 to 23 min each on 16 vCPUs, summing to 2.8 h.", "Together these used 3171 vCPU-hours."]}}